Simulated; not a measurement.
{"formula": "Li2PbThCl8", "space_group": "P-1", "property": "band gap", "method": {"name": "HSE06, without phonons or spin–orbit coupling, but for the values that name the coupling", "program": "dft", "known_error": "In our tests on ten halides of Tl or Pb, HSE06 without spin–orbit coupling missed the measured gap by 0.3 eV on average, either way."}, "notes": ["HSE06's band edges were sought on its k-mesh, at points where the ground state's bands lie at or near their edges, and where its own levels pointed to a narrower gap. So a place that symmetry doesn't fix is usually taken from those bands, and is only rough.", "The change that spin–orbit coupling makes to the gap is from HSE06 made self-consistent with it.", "In our tests on five halides of Tl or Pb, HSE06's gap with the coupling was 0.4 to 1.0 eV narrower than the measured one.", "Coordinates of k are in the reciprocal axes of the conventional cell."], "structure": {"cell": {"a": 6.291, "b": 6.574, "c": 8.637, "alpha": 71.89, "beta": 90.24, "gamma": 79.31}, "sites": [["Li", "2i", 0.4567, 0.3644, 0.1715], ["Pb", "1a", 0, 0, 0], ["Th", "1b", 0, 0, 0.5], ["Cl", "2i", 0.1114, 0.2398, 0.6767], ["Cl", "2i", 0.1012, 0.2622, 0.2045], ["Cl", "2i", 0.3934, 0.7479, 0.5578], ["Cl", "2i", 0.4205, 0.7381, 0.0529]], "relaxed_in": "r²SCAN+rVV10", "starting_structure": "a calculated one from the Alexandria database"}, "values": {"band_gap_eV": 5.0, "gap_type": "indirect", "valence_top_at": "near k = (−0.07, 0.18, 0.52)", "conduction_bottom_at": "near k = (0.03, −0.23, 0)", "least_direct_gap_eV": 5.11, "least_direct_gap_at": "zone-boundary point k = (0, 0.5, 0.5)", "band_gap_with_spin_orbit_eV": 4.39, "least_direct_gap_with_spin_orbit_eV": 4.43}, "ground_state": {"method": "r²SCAN+rVV10", "program": "dft", "energy_above_hull_meV_per_atom": 84, "band_gap_eV": 4.17, "band_gap_with_spin_orbit_eV": 3.77, "magnetic_order": "none"}, "run_times": {"this_property": ["HSE06 single point with band energies, 2 runs (12 atoms): 11 s (18 k-points, bands at 9 k-points) and 16 s (12 k-points, bands at 4 k-points) on 16 vCPUs.", "HSE06+SOC single point with band energies (12 atoms, 12 k-points, bands at 4 k-points): 2.4 min on 16 vCPUs (Intel Xeon).", "Together these used 45 vCPU-minutes."]}}